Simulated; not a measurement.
{"formula": "Hf2NbMn3", "space_group": "Amm2", "property": "Bader charges", "method": {"name": "r²SCAN, with Bader's analysis of the density", "program": "our DFT code", "known_error": "In our tests on over 100 crystals, our DFT code's and VASP's mean charges of an element differed by 0.01 e in the median, and by about 0.3 e at most, in perchlorates, where our DFT code's match a calculation with all the electrons."}, "notes": ["Sites are numbered by element in the order of the structure's list, and are given only where an element's atoms differ by 0.05 e or more.", "A Bader charge is not an oxidation state: in a salt it's usually smaller, and in an alloy it also counts how the atoms share the space.", "Our own script averages the atoms' charges, and gives any maximum of the density on a bond between two like atoms of a non-metal or metalloid to those atoms.", "Electrons between the atoms, as in an electride, count as an atom's unless the density has a maximum there.", "The values leave out spin–orbit coupling.", "The remaining notes are on the crystal's structure and ground state.", "r²SCAN can give a metal moments that are too large, or that the real one lacks, and can choose the wrong order.", "r²SCAN's large moments on Mn made several metals' volumes over 5% too large in our tests."], "caution": "The crystal's structure or ground state is in some doubt; see the notes after the results.", "structure": {"cell": {"a": 8.496, "b": 5.298, "c": 8.997}, "sites": [["Hf", "4c", 0.1914, 0, 0], ["Hf", "4c", 0.3216, 0, 0.3229], ["Nb", "4d", 0, 0.2436, 0.2537], ["Mn", "2a", 0, 0, 0.4994], ["Mn", "2b", 0.5, 0, 0.8354], ["Mn", "4c", 0.2629, 0, 0.6608], ["Mn", "4e", 0.5, 0.2444, 0.0771]], "relaxed_in": "r²SCAN", "starting_structure": "a calculated one, made by putting other elements into a structure from the Materials Project or the Crystallography Open Database and relaxing it with the learned potential PET-OMat"}, "values": {"mean_charges_e": {"Hf": 1.1, "Nb": -0.39, "Mn": -0.6}, "charges_of_unlike_sites_e": {"Mn1": -0.8, "Mn2": -0.5, "Mn3": -0.6, "Mn4": -0.56}, "mean_basin_volumes_Å3": {"Hf": 16.3, "Nb": 19.1, "Mn": 16.5}}, "ground_state": {"method": "r²SCAN", "program": "our DFT code", "energy_above_hull_meV_per_atom": 45, "magnetic_order": "antiferromagnetic", "kind_of_order_is_decided_in_this_method": false}, "notes_on_the_results": {"notes": ["The remaining notes are on the crystal's structure and ground state.", "The magnetic order is undecided, since the lowest states are too close to rank with confidence.", "Against the structure on which the magnetic orders were first compared, the lowest one's relaxation strains the crystal by up to 2.4% and shifts atoms by up to 0.14 Å."]}, "run_times": {"this_property": ["Our DFT code, r²SCAN single point with Bader charges (24 atoms, 240 k-points, spin-polarised): 3.4 min on 16 vCPUs (AMD EPYC)."]}}